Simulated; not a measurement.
{"formula": "PdPb2", "space_group": "I4/mcm", "property": "sound speeds, the Debye temperature, and rough estimates of the thermal conductivity", "method": {"name": "Christoffel's equation for sound, starting from the crystal as relaxed in rev-vdW-DF2", "program": "VASP 6.6.1", "run_in": "rev-vdW-DF2", "by_quantity": ["Debye temperature, longitudinal speed of sound, transverse speed of sound: rev-vdW-DF2, from the elastic constants"], "in_general": "The elastic constants, from strained cells in the ground state's own method, give the speeds and the Debye temperature. Cahill's model gives the conductivity of a glass, and Slack's formula a rough one for the crystal, with no scattering calculated and the anharmonicity guessed from Poisson's ratio. In our test on 51 measured crystals, with r²SCAN's elastic constants, Slack's was typically off by a factor of 2.6, either way. The ground state's own program gives the stresses. Our own scripts fit the elastic constants to them, and apply the published formulas."}, "values": {"longitudinal_sound_speed_of_a_polycrystal_in_km/s": 2.82, "shear_sound_speed_of_a_polycrystal_in_km/s": 1.24, "Debye_mean_of_the_sound_speeds_in_km/s": 1.39, "highest_sound_speed_in_any_direction_in_km/s": 2.97, "lowest_sound_speed_in_any_direction_in_km/s": 1.02, "acoustic_impedance_of_a_polycrystal_in_MRayl": 34.3, "Debye_temperature_from_the_elastic_constants_in_K": 144, "least_lattice_thermal_conductivity_at_300_K_by_Cahill's_model_in_W/(m_K)": 0.35, "lattice_thermal_conductivity_at_300_K_by_Slack's_formula_in_W/(m_K)": null}, "structure": {"cell": {"a": 6.959, "c": 5.886}, "sites": [["Pd", "4a", 0, 0, 0.25], ["Pb", "8h", 0.1626, 0.6626, 0]], "relaxed_in": "rev-vdW-DF2", "starting_structure": "a measured one from the Crystallography Open Database"}, "notes_on_the_results": {"notes": ["Sound, from the elastic constants by VASP's rev-vdW-DF2: in a polycrystal 2.82 km/s lengthwise and 1.24 in shear, from a bulk modulus of 71.7 GPa, a shear modulus of 18.8 GPa and a density of 12.13 g/cm³. Its acoustic impedance is 34.3 MRayl.", "The three waves' speeds in km/s are 2.97, 1.35 and 1.02 along a; 2.92, 1.02 and 1.02 along c. Over all directions they range from 1.02 to 2.97.", "Debye temperature: 144 K, from a mean speed of 1.39 km/s, which is over the single crystal's directions and weights the slowest waves most.", "Cahill's model gives 0.35 W/(m K) at 300 K for the conductivity that its lattice would have as a glass, which is roughly the least that it could have.", "In rev-vdW-DF2 it is a metal, whose electrons carry and scatter heat, so Slack's estimate is left out."]}, "run_times": {"this_calculation": ["The learned potential PET-OMat, finite-difference Hessian to precondition DFT's relaxation, 4 runs (6 atoms): 7 to 10 s each on 4 vCPUs (Intel Xeon), summing to 34 s.", "VASP, rev-vdW-DF2 relaxation in a fixed cell for the elastic constants, 4 runs (6 atoms, 12×12×12 k-mesh): from 16 min (3 steps) to 35 min (4 steps) on 16 vCPUs, summing to 1.7 h.", "Together these used 27 vCPU-hours."]}}